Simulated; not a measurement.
{"formula": "In2O3", "crystal": "In2O3", "space_group": "Ia-3", "property": "how much a point defect lowers the lattice thermal conductivity", "of": {"defect": "Mn on In's site", "site": "24d (0.2838, 0, 0.25)", "charge": 2, "unpaired_electrons": 2, "guest's_distance_from_that_site_in_r²SCAN_Å": 0.03, "masses_amu": {"Mn": 54.9, "In": 114.8}, "1e20_per_cm3_as_percent_of_the_atoms": 0.13}, "series": ["Defects on In's site in In2O3, at a charge of +2, as scatterers of heat", "Mn on In's site in In2O3, at each charge, as a scatterer of heat", "Mn on In's site in different crystals, at a charge of +2, as a scatterer of heat"], "method": {"programs": "VASP 6.6.1 for the forces, phono3py 4.13 for three-phonon scattering and the Boltzmann equation, FourPhonon 1.3 for four-phonon scattering, and our own scripts for the sum over the three lowest branches, isotope scattering (by Tamura's formula), relaxations, force constants and T-matrix", "steps": ["The defect's spin and starting structure were taken from a separate search of ours in VASP, among several structures. By that search's energies in r²SCAN, set against HSE06's band edges, this is its stable charge for Fermi levels from 0 to 0.48 eV above the valence-band top, in a gap of 2.61 eV.", "It was relaxed in r²SCAN in supercells of 80 and 160 sites, and from r²SCAN's structure in HSE06 and in PBEsol in 80, each at that method's own lattice constants, in a uniform background charge, with its spin held. Its distances and stretching constants are given for the large supercell in r²SCAN, and for the small one in the other two. ", "In each of those, force constants were calculated for the guest and its first neighbours, and for any far-moved or spin-bearing atoms and their neighbours, by moves of ±0.02 Å, with symmetry used for equivalent atoms. In r²SCAN's small supercell that was done for the nearest 15 atoms, out to about the second neighbours, and every method takes the outer ones' part from there. HSE06 and PBEsol take the change from the small supercell to the large one from r²SCAN. Further out, to about 9 Å, the change in the force constants comes from the defect's strain and the pure crystal's third-order constants.", "Each phonon's rate of scattering is the T-matrix's, which holds to all orders for one defect in an endless crystal (after Mingo and others, 2010). It's averaged over the defect's orientations, multiplied by the concentration, and added to the phonon's other rates. A rate that is given for a frequency is a weighted mean over the phonons within about 12% of it, each scaled to it as the fourth power (or within about 20% and as the square, for the pure crystal's). So near a sharp resonance it can be far from the rate at that very frequency. Mass and bonds interfere, so their separate parts don't add up to the whole. A resonance here is a frequency at which one scattering channel's phase shift rises through an odd multiple of π/2, where that channel scatters as strongly as it can. It may be sharp or very broad, and is counted only if the shift goes on by at least 0.1π before it falls back. The shifts are found with the crystal's spectrum smoothed over about 0.2% of its highest frequency, so a resonance that needs a sharper feature of that spectrum, such as a flat band's edge, isn't counted. In 200 tests on coarser grids of frequencies and wavevectors, 96% gave the same result within 3%. In the others the lowest resonance moved by up to 60%, or was found on only one grid.", "The pure crystal was relaxed in each method, at 0 K and with no thermal expansion. HSE06's was relaxed in r²SCAN with the hybrid's change in the forces and stress added, as found in a supercell of 80 atoms.", "Its harmonic force constants come from moving each atom by ±0.02 Å, in r²SCAN in a supercell of 160 atoms. HSE06's and PBEsol's are those, plus the method's own difference from r²SCAN in 80 atoms. Each supercell has one k-point, away from Γ, and a cutoff of 420 eV. The dipoles' long-range part has VASP's Born charges in PBEsol, and the electronic permittivity in r²SCAN from our DFT code. It's multiplied by 1.06 in HSE06 and 0.88 in PBEsol, as fitted to their distant force constants.", "Its third- and fourth-order constants were fitted to the forces in small, randomly shaken supercells, in r²SCAN and in PBEsol. HSE06 has no fit of its own. It takes r²SCAN's, with the third order multiplied by 1.03, the ratio of the two methods' cubic forces in one shaken supercell.", "The conductivity is the lattice's alone, with three-phonon, four-phonon and natural isotope scattering, and is a mean over directions unless one is named. Relaxation times were summed over a mesh of 343 wavevectors, except in the three lowest branches, which our own script summed over 6,000 distinct ones that crowd towards Γ. There the three- and four-phonon rates are interpolated, with the three-phonon ones near Γ calculated on meshes two and four times as fine. For longer waves than were calculated, both are taken to fall as the square of the frequency. What the full solution of the Boltzmann equation adds to the relaxation times' result was taken from a mesh of 125 wavevectors, and the tunnelling between branches was added."], "known_error": "This method missed our pass mark against measurements at 300 K. For 11 impurities that give few free carriers, r²SCAN's added thermal resistivity is typically off by a factor of 1.6, either way, where the mark was 1.5. The worst three are off by 2.5 to 3, and the conductivity itself typically by 22%. Of 21 pairs of their samples that differ clearly, 15 are in the right order. A twelfth impurity gave no result. No oxide is in that check. It's much worse for dopants that give free carriers. For five in Si, 3C-SiC and GaN, the measured added resistivity is typically four times r²SCAN's, and can be far more, probably because the carriers' own scattering is left out. So these values aren't those of a crystal with that many free carriers. The change in the force constants is cut off beyond the nearest atoms, in every method alike. Against r²SCAN's own forces for a frozen sound wave, on ten dopants, that put the bonds' part of the scattering off by about 10% in the middle of the acoustic band, and by a typical factor of 1.5 (2.7 at worst) at the lowest frequencies tested, either way. Against published calculations of 12 defects, r²SCAN's added resistivity is within 40% for nine. For three shallow dopants it's about two to four times smaller than theirs, which we haven't explained."}, "results": {"r²SCAN": {"mean_conductivity_at_300_K_without_free_carriers_W_per_m_K": {"pure": 12.9, "1e17 per cm³": 12.9, "1e18 per cm³": 12.9, "1e19 per cm³": 12.7, "1e20 per cm³": 11.2, "1e21 per cm³": 7.19}, "defects_per_cm3_that_lower_it_by": {"a tenth": 7.3e+19, "half": "over 1e21"}, "with_1e20_defects_per_cm3": {"fall_at_300_K_percent": 13, "added_thermal_resistivity_at_300_K_m_K_per_kW": 11, "conductivity_at_300_K_with_part_of_the_scattering_W_per_m_K": {"the change of mass alone": 12.6, "the change of the bonds alone": 11.3}, "other_conductivities_W_per_m_K": {"at 200 K": {"pure": 22.4, "with_defects": 17.9}, "at 400 K": {"pure": 9.29, "with_defects": 8.43}, "at 600 K": {"pure": 6.12, "with_defects": 5.76}, "with boundaries that limit free paths to 20 nm, at 300 K": {"pure": 3.85, "with_defects": 3.39}, "with boundaries that limit free paths to 100 nm, at 300 K": {"pure": 6.41, "with_defects": 5.47}, "with boundaries that limit free paths to 1000 nm, at 300 K": {"pure": 10.1, "with_defects": 8.68}}, "below_which_half_of_the_heat_is_carried_by_relaxation_times_at_300_K": {"frequency_THz": {"pure": 1.6}, "free_path_nm": {"pure": 140}}, "mean_scattering_rates_of_phonons_at_300_K_per_ns": {"0.5 THz": {"by_the_defects": 0.034, "by_their_mass_alone": 0.0042, "by_their_bonds_alone": 0.029, "in_the_pure_crystal": 4.0}, "1 THz": {"by_the_defects": 0.54, "by_their_mass_alone": 0.064, "by_their_bonds_alone": 0.47, "in_the_pure_crystal": 14}, "1.5 THz": {"by_the_defects": 2.9, "by_their_mass_alone": 0.32, "by_their_bonds_alone": 2.7, "in_the_pure_crystal": 30}, "2 THz": {"by_the_defects": 11, "by_their_mass_alone": 1.0, "by_their_bonds_alone": 11, "in_the_pure_crystal": 52}, "3 THz": {"by_the_defects": 75, "by_their_mass_alone": 5.5, "by_their_bonds_alone": 78, "in_the_pure_crystal": 110}, "4 THz": {"by_the_defects": 83, "by_their_mass_alone": 22, "by_their_bonds_alone": 78, "in_the_pure_crystal": 190}}}, "lowest_resonance": "none up to 4.8 THz, below which over 90% of the pure crystal's heat is carried", "the_guest's_neighbours": [{"to": "4 O", "distance_Å": 1.86, "stretching_constant_eV_per_Å2": 5.5}, {"to": "2 O", "distance_Å": 2.07, "stretching_constant_eV_per_Å2": 0.9}], "In's_neighbours_in_the_pure_crystal": [{"to": "2 O", "distance_Å": 2.14, "stretching_constant_eV_per_Å2": 6.1}, {"to": "2 O", "distance_Å": 2.21, "stretching_constant_eV_per_Å2": 3.6}, {"to": "2 O", "distance_Å": 2.23, "stretching_constant_eV_per_Å2": 3.3}], "principal_stiffnesses_against_moving_that_atom_alone_eV_per_Å2": {"Mn": [18.6, 23.9, 24.6], "In in the pure crystal": [12.9, 16.6, 19.3]}}, "HSE06": {"mean_conductivity_at_300_K_without_free_carriers_W_per_m_K": {"pure": 12.3, "1e17 per cm³": 12.3, "1e18 per cm³": 12.3, "1e19 per cm³": 11.9, "1e20 per cm³": 9.87, "1e21 per cm³": 5.61}, "defects_per_cm3_that_lower_it_by": {"a tenth": 3.8e+19, "half": 7.5e+20}, "with_1e20_defects_per_cm3": {"fall_at_300_K_percent": 20, "added_thermal_resistivity_at_300_K_m_K_per_kW": 20, "conductivity_at_300_K_with_part_of_the_scattering_W_per_m_K": {"the change of mass alone": 12.0, "the change of the bonds alone": 9.75}, "other_conductivities_W_per_m_K": {"at 200 K": {"pure": 21.1, "with_defects": 15.0}, "at 400 K": {"pure": 8.93, "with_defects": 7.59}, "at 600 K": {"pure": 5.99, "with_defects": 5.4}, "with boundaries that limit free paths to 20 nm, at 300 K": {"pure": 3.85, "with_defects": 3.22}, "with boundaries that limit free paths to 100 nm, at 300 K": {"pure": 6.29, "with_defects": 4.95}, "with boundaries that limit free paths to 1000 nm, at 300 K": {"pure": 9.77, "with_defects": 7.62}}, "below_which_half_of_the_heat_is_carried_by_relaxation_times_at_300_K": {"frequency_THz": {"pure": 1.6}, "free_path_nm": {"pure": 130}}, "mean_scattering_rates_of_phonons_at_300_K_per_ns": {"0.5 THz": {"by_the_defects": 0.067, "by_their_mass_alone": 0.0039, "by_their_bonds_alone": 0.063, "in_the_pure_crystal": 4.2}, "1 THz": {"by_the_defects": 1.1, "by_their_mass_alone": 0.06, "by_their_bonds_alone": 1.0, "in_the_pure_crystal": 14}, "1.5 THz": {"by_the_defects": 5.8, "by_their_mass_alone": 0.3, "by_their_bonds_alone": 5.8, "in_the_pure_crystal": 32}, "2 THz": {"by_the_defects": 23, "by_their_mass_alone": 0.94, "by_their_bonds_alone": 28, "in_the_pure_crystal": 55}, "3 THz": {"by_the_defects": 130, "by_their_mass_alone": 5.4, "by_their_bonds_alone": 140, "in_the_pure_crystal": 120}, "4 THz": {"by_the_defects": 110, "by_their_mass_alone": 22, "by_their_bonds_alone": 110, "in_the_pure_crystal": 210}}}, "lowest_resonance": {"frequency_THz": 3.1}, "the_guest's_neighbours": [{"to": "2 O", "distance_Å": 1.87, "stretching_constant_eV_per_Å2": 4.8}, {"to": "2 O"}, {"to": "2 O", "distance_Å": 2.04, "stretching_constant_eV_per_Å2": 2.2}], "In's_neighbours_in_the_pure_crystal": [{"to": "2 O", "distance_Å": 2.13, "stretching_constant_eV_per_Å2": 5.9}, {"to": "2 O", "distance_Å": 2.21, "stretching_constant_eV_per_Å2": 3.4}, {"to": "2 O", "distance_Å": 2.22, "stretching_constant_eV_per_Å2": 3.3}], "principal_stiffnesses_against_moving_that_atom_alone_eV_per_Å2": {"Mn": [16.6, 18.8, 24.3], "In in the pure crystal": [12.9, 16.7, 19.6]}}, "PBEsol": {"mean_conductivity_at_300_K_without_free_carriers_W_per_m_K": {"pure": 12.2, "1e17 per cm³": 12.2, "1e18 per cm³": 12.2, "1e19 per cm³": 12.0, "1e20 per cm³": 10.6, "1e21 per cm³": 6.72}, "defects_per_cm3_that_lower_it_by": {"a tenth": 6.8e+19, "half": "over 1e21"}, "with_1e20_defects_per_cm3": {"fall_at_300_K_percent": 13, "added_thermal_resistivity_at_300_K_m_K_per_kW": 13, "conductivity_at_300_K_with_part_of_the_scattering_W_per_m_K": {"the change of mass alone": 11.9, "the change of the bonds alone": 10.6}, "other_conductivities_W_per_m_K": {"at 200 K": {"pure": 21.1, "with_defects": 16.8}, "at 400 K": {"pure": 8.81, "with_defects": 7.94}, "at 600 K": {"pure": 5.85, "with_defects": 5.48}, "with boundaries that limit free paths to 20 nm, at 300 K": {"pure": 3.67, "with_defects": 3.21}, "with boundaries that limit free paths to 100 nm, at 300 K": {"pure": 6.1, "with_defects": 5.15}, "with boundaries that limit free paths to 1000 nm, at 300 K": {"pure": 9.62, "with_defects": 8.16}}, "below_which_half_of_the_heat_is_carried_by_relaxation_times_at_300_K": {"frequency_THz": {"pure": 1.5}, "free_path_nm": {"pure": 130}}, "mean_scattering_rates_of_phonons_at_300_K_per_ns": {"0.5 THz": {"by_the_defects": 0.042, "by_their_mass_alone": 0.0046, "by_their_bonds_alone": 0.037, "in_the_pure_crystal": 4.2}, "1 THz": {"by_the_defects": 0.64, "by_their_mass_alone": 0.07, "by_their_bonds_alone": 0.58, "in_the_pure_crystal": 14}, "1.5 THz": {"by_the_defects": 3.3, "by_their_mass_alone": 0.35, "by_their_bonds_alone": 3.1, "in_the_pure_crystal": 31}, "2 THz": {"by_the_defects": 13, "by_their_mass_alone": 1.1, "by_their_bonds_alone": 14, "in_the_pure_crystal": 56}, "3 THz": {"by_the_defects": 89, "by_their_mass_alone": 5.9, "by_their_bonds_alone": 94, "in_the_pure_crystal": 120}, "4 THz": {"by_the_defects": 91, "by_their_mass_alone": 22, "by_their_bonds_alone": 87, "in_the_pure_crystal": 190}}}, "lowest_resonance": "none up to 4.6 THz, below which over 90% of the pure crystal's heat is carried", "the_guest's_neighbours": [{"to": "4 O", "distance_Å": 1.84, "stretching_constant_eV_per_Å2": 5.7}, {"to": "2 O", "distance_Å": 2.1, "stretching_constant_eV_per_Å2": 0.2}], "In's_neighbours_in_the_pure_crystal": [{"to": "2 O", "distance_Å": 2.14, "stretching_constant_eV_per_Å2": 5.8}, {"to": "2 O", "distance_Å": 2.21, "stretching_constant_eV_per_Å2": 3.5}, {"to": "2 O", "distance_Å": 2.23, "stretching_constant_eV_per_Å2": 3.3}], "principal_stiffnesses_against_moving_that_atom_alone_eV_per_Å2": {"Mn": [17.8, 25.0, 25.8], "In in the pure crystal": [12.3, 15.7, 18.3]}}}, "structure": {"host": {"cell_in_Å": {"r²SCAN": {"a": 10.176}, "HSE06": {"a": 10.151}, "PBEsol": {"a": 10.17}}, "sites_in_r²SCAN": [["In", "8a", 0.0, 0.0, 0.0], ["In", "24d", 0.2838, 0.0, 0.25], ["O", "48e", 0.0954, 0.1402, 0.6321]], "starting_structure": "a measured one from the Crystallography Open Database"}, "the_guest's_place_in_r²SCAN_as_fractions_of_the_cell": [0.281, 0.0, 0.25], "nearby_atoms_in_r²SCAN_in_Å_from_the_guest_with_x_along_a_and_y_in_the_plane_of_a_and_b": [["Mn", 0.0, 0.0, 0.0], ["O", -1.34, 0.86, 0.97], ["O", -1.34, -0.86, -0.97], ["O", 0.56, 1.17, -1.35], ["O", 0.56, -1.17, 1.35], ["O", 1.21, -1.28, -1.1], ["O", 1.21, 1.28, 1.1], ["In", -0.29, 2.18, 2.52], ["In", -0.29, -2.18, -2.52], ["In", 2.24, -0.01, -2.53], ["In", 2.23, 2.53, -0.31], ["In", 2.23, -2.53, 0.31], ["In", 2.24, 0.01, 2.53]]}, "notes": {"on all the methods": ["These values are for this defect alone, spread at random, with no clusters or precipitates. The higher concentrations may be far more than the crystal can dissolve.", "A charged defect comes with free carriers or with other defects that balance its charge, and their own scattering is left out, as is any heat that carriers conduct. For a shallow dopant, the free carriers can scatter more than the dopant does.", "The charge's pull on the ions is included only within the supercell. In 16 tests in r²SCAN, carrying it on to 11 Å by Coulomb's law typically raised the added resistivity by about 10% (from −4 to +21%), so it's probably a little low here, unless other charges screen that pull. The rates at the lowest frequencies typically rose by half, and at most nearly threefold, while some others fell. In 56 more tests it moved the lowest resonance by over 10% in about a tenth, and at most by a factor of two.", "Scattering by the defect's spin, or by its hopping between equivalent distortions, is left out.", "Spin–orbit coupling is left out.", "In r²SCAN, the added resistivity at 1e20 per cm³ changes by 3% without the finest mesh of wavevectors, by relaxation times, and by 0.56% if the second neighbours' own force constants come from the strain alone.", "The pure crystal's own force constants and scattering rates were calculated once beforehand, in 3,267 core-hours, which the runs below leave out.", "VASP prints its BRMIX warning once in a charged cell's first, rough run, since that starts from neutral atoms' density. That one is harmless."], "on r²SCAN": ["Its highest filled level lies only 0.29 eV below the lowest empty one of that spin. The force constants are sensitive to that gap, and phonons may also scatter by exciting the electrons, which is left out."]}, "run_times": ["r²SCAN relaxation in VASP, 4 runs (80 to 160 atoms): 982 to 17,431 s each on 32 vCPUs (AMD EPYC, Intel Xeon).", "r²SCAN force constants in VASP, 11 runs (80 to 160 atoms): 2,037 to 11,628 s each on 32 vCPUs (AMD EPYC, Intel Xeon).", "the change in the force constants, and the supercell's stability, 4 runs: 2 to 3 s each on 4 vCPUs (AMD EPYC, Intel Xeon).", "the T-matrix, and the Boltzmann equation in phono3py, 3 runs: 296 to 369 s each on 16 vCPUs (AMD EPYC, Intel Xeon).", "the scattering's phase shifts, for any resonances, 3 runs: 73 to 86 s each on 16 vCPUs (Intel Xeon).", "HSE06 relaxation in VASP, 2 runs (80 atoms): 1,660 to 3,214 s each on 32 vCPUs (AMD EPYC).", "HSE06 single point, with the orbitals' phases, in VASP (80 atoms): 1,452 s on 32 vCPUs (AMD EPYC).", "HSE06 force constants in VASP, 7 runs (80 atoms): 5,298 to 20,334 s each on 32 vCPUs (AMD EPYC, Intel Xeon).", "PBEsol relaxation in VASP (80 atoms): 633 s on 16 vCPUs (Intel Xeon).", "PBEsol force constants in VASP, 3 runs (80 atoms): 846 to 3,327 s each on 16 vCPUs (AMD EPYC, Intel Xeon)."]}